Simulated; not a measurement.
{"formula": "Bi2MgSe4", "space_group": "R-3m", "property": "point defect", "of": {"defect": "F on Se's site", "site": ["Se", "6c", 0, 0, 0.2958]}, "method": {"name": "r²SCAN+rVV10 supercell at one k-point, searched from several starting structures in PBEsol, corrected for its size, and set against HSE06's band edges", "program": "VASP 6.6.1, with our DFT code for the band edges and the permittivity, and pydefect 0.10.1 for the correction"}, "notes": ["Charges from +1 to −3 were calculated, in a supercell of 49 atoms whose images lie 10.8 Å apart. There, at one mean-value k-point, away from Γ, VASP relaxed 22 defect structures with PBEsol, and then, with r²SCAN+rVV10, the best at each charge that the defect held. A relaxation stops, often at its first step in the second functional, once it is predicted to gain under 4 meV more in the first or 8 meV in the second, and that gain is counted. One that runs out of steps may have up to 50 meV left. The size correction (after Kumagai and Oba) uses a static permittivity of 14 to 53 by axis. Of two sites it is on the one that is lowest at a charge of +1, by 0.17 eV in PBEsol. Its other charges were started only there, and on another site its levels may differ.", "F₂ is taken as no richer than at 1000 K and 1 bar, and all else is at 0 K.", "Only the nearest neighbours are listed, so longer bonds may be left out.", "The remaining notes are on the crystal's structure and ground state.", "The ground state's two gaps alone don't show whether spin–orbit coupling has inverted the bands.", "Without spin–orbit coupling, the gap in r²SCAN+rVV10 of a compound of Pb, Bi or Po can be far wider than the real one, as it is in PbTe and Bi₂Te₃.", "With spin–orbit coupling a gap in r²SCAN+rVV10 is usually too narrow, unless the bands are inverted, so it needn't be nearer the real one than the gap without."], "caution": "Some of these results are doubtful; see the notes after them.", "values": {"host_band_gap_eV": 1.2, "stable_charges": [1, -1], "further_charges_may_be_stable": true, "transition_levels": [{"charges": "+1/-1", "above_valence_band_eV": 0.88, "below_conduction_band_eV": 0.32}], "formation_energy_with_fermi_level_at_valence_band_top_eV": {"+1": 0.97, "-1": 2.73, "-2": 4.38, "-3": 5.28}, "formation_energy_with_fermi_level_in_mid_gap_eV": 1.57, "growth_for_these_energies": {"favours_the_defect": "most", "chemical_potentials_from_elements_at_0_K_eV": {"F": -4.7, "Se": -0.73}, "in_equilibrium_with": ["the phases into which the crystal would decompose, in its place", "elemental Bi", "solid Bi₂Se₃ from the Materials Project", "solid MgSe from the Materials Project", "solid MgF₂ from the Materials Project"]}}, "structure": {"cell": {"a": 4.072, "c": 39.001}, "sites": [["Mg", "3a", 0, 0, 0], ["Bi", "6c", 0, 0, 0.4226], ["Se", "6c", 0, 0, 0.1296], ["Se", "6c", 0, 0, 0.2958]], "relaxed_in": "r²SCAN+rVV10", "starting_structure": "a guess, made by putting other elements into a known structure and scaling its cell"}, "ground_state": {"method": "r²SCAN+rVV10", "program": "our DFT code", "energy_above_hull_meV_per_atom": 12, "magnetic_order": "none"}, "notes_on_the_results": {"notes": ["Aligned by the mean electrostatic potential, HSE06's valence-band top lies 0.17 eV below r²SCAN+rVV10's, and its conduction-band bottom 0.02 eV above r²SCAN+rVV10's, whose gap is 1.01 eV with the supercell's settings. These values leave out spin–orbit coupling, which narrows the ground state's gap by 0.65 eV. Unless it is said below, a deep level stays put while those edges move, so its depth changes by that edge's shift.", "The level (+1/−1) is where those two charges cross, but the charge 0 may be stable between them, since the search for a trapped electron found only one that has at most a quarter of its orbital on any one atom, and whose depth this method can't give. Such a carrier can still be a small polaron that one atom shares with its neighbours. By r²SCAN or r²SCAN+rVV10, with the self-interaction taken out, most that we examined had over two thirds of their orbital on seven atoms. The charge of −1 may not be stable at all, since the state at a charge of 0 may lie lower.", "At a charge of +1, it has 2 Mg at 2.02 Å and 1 Bi at 3.02 Å, where Se had 3 Mg at 2.77 Å and 3 Bi at 3.10 Å (of which 1 Mg is now 3.42 Å away and 2 Bi are now 3.77 Å away), and lies 0.8 Å off the site. At a charge of −1, it has 3 Mg at 2.13 to 2.17 Å, where Se had 3 Mg at 2.77 Å and 3 Bi at 3.10 Å (of which 3 Bi are now 3.58 to 3.67 Å away), and lies 0.9 Å off the site.", "At a charge of −3 it or the atoms near it can rearrange, but the best such structure that was found misses being stable by 0.16 eV where it comes nearest: it has 2 Mg at 1.98 to 2.01 Å and 1 Bi at 2.64 Å, where Se had 3 Mg at 2.77 Å and 3 Bi at 3.10 Å (of which 1 Mg is now 3.38 Å away and 2 Bi are now 3.36 to 4.08 Å away), and lies 1.2 Å off the site, and one Bi atom has moved 1.6 Å towards the defect's site.", "These energies put the crystal 12 meV per atom above its competing phases of other formulas, which is within the functional's error, so it is taken as level with them, which narrows the chemical potentials' range or fixes them.", "These further numbers aren't settled. A state at a charge of 0 isn't counted, since a carrier might trap itself more deeply. If it is counted, then by r²SCAN+rVV10's own states, at +1, 0, −1, −2 and −3, the metastable (+1/0) lies 0.22 eV below the conduction-band bottom. At a charge of 0 the search for a trapped electron found one that is bound by 0.37 eV, but only 19% of it lies on its leading atom. The distortion that traps the electron costs 0.51 eV, so that its light would peak at 0.32 eV."], "on_the_method": {"known_error": "Twenty donors' levels were 0.15 eV from measured ones on average, but the seven deeper than 0.1 eV were 0.4 off and the worst 1.4; formation energies were 0.5 eV off for Schottky and Frenkel pairs, nearly all in halides, and a like calculation of neutral oxygen vacancies was 0.8 eV off."}}, "run_times": {"this_property": ["Our DFT code, r²SCAN single point, 2 runs (7 atoms): 7 s (64 k-points) and 13 s (256 k-points) on 4 vCPUs (AMD EPYC).", "Our DFT code, r²SCAN single point with band energies, 2 runs (7 atoms, 64 k-points): 6 s (bands at 3 k-points) and 12 s (bands at 48 k-points) on 4 vCPUs (AMD EPYC).", "Our DFT code, HSE06 single point with band energies (7 atoms, 100 k-points, bands at 3 k-points): 56 s on 16 vCPUs (AMD EPYC).", "Our DFT code, r²SCAN single point with band energies (7 atoms, 98 k-points, bands at 4 k-points): 7 s on 4 vCPUs (AMD EPYC).", "Our DFT code, r²SCAN DFPT Γ-point phonons, permittivity and Born charges with their ground state (7 atoms, 128 k-points, 432-point k-mesh for the density and further k-points of its own for the field's response): 67 s on 16 vCPUs (AMD EPYC).", "pydefect, finite-size charge corrections, 32 runs: 2 to 3 s each on 4 vCPUs, summing to 77 s.", "Its runs, timed or not, include those on the perfect crystal, and any on an element, but not those behind its hull of competing phases."]}}